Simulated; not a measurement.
{"formula": "LuY3O6", "space_group": "C2", "property": "point defect", "of": {"defect": "Zr on Y's site", "site": ["Y", "4c", 0.2174, 0.5319, 0.4671]}, "method": {"name": "HSE06 supercell at one k-point, with the atoms held where r²SCAN left them after a search in PBEsol, and corrected for its size", "program": "VASP 6.6.1, with our DFT code for the band gap and the permittivities, and pydefect 0.10.1 for the correction"}, "notes": ["VASP then ran HSE06 on four of the defect's structures and on the perfect cell, with the atoms held. Those are the states that were stable in r²SCAN or might become so, with any other spin that lay lowest in PBEsol but that neither of the two could hold, and the hybrid hasn't tested any other charge. The valence-band top is the perfect cell's highest level, moved by r²SCAN's step from its k-point to the true top, and the gap of 5.6 eV is HSE06's by our DFT code.", "Where Zr has a partly filled d or f shell, its levels are less sure, since its structures and spins come from semilocal functionals, and a hybrid too can misplace such a shell.", "Each charge's spin was chosen at a k-point that splits degenerate levels, and in PBEsol unless another came close there, so a higher one may be the true one. Only the nearest neighbours are listed, so longer bonds may be left out.", "The remaining notes are on the crystal's structure and ground state.", "The gap in r²SCAN is typically 20 to 30% too narrow, by our tests."], "caution": "Some of these results are doubtful; see the notes after them.", "structure": {"cell": {"a": 14.913, "b": 10.548, "c": 10.543, "beta": 134.99}, "sites": [["Lu", "2a", 0, 0, 0], ["Lu", "2a", 0, 0.498, 0], ["Lu", "4c", 0.249, 0.2819, 0.2166], ["Y", "2b", 0, 0.0636, 0.5], ["Y", "2b", 0, 0.5656, 0.5], ["Y", "4c", 0.0009, 0.2808, 0.2478], ["Y", "4c", 0.0005, 0.7827, 0.7504], ["Y", "4c", 0.2174, 0.5319, 0.4671], ["Y", "4c", 0.2187, 0.0319, 0.969], ["Y", "4c", 0.249, 0.7819, 0.2809], ["O", "4c", 0.0959, 0.6501, 0.2038], ["O", "4c", 0.0981, 0.4119, 0.4879], ["O", "4c", 0.0995, 0.1517, 0.995], ["O", "4c", 0.1017, 0.9104, 0.7087], ["O", "4c", 0.128, 0.9249, 0.2778], ["O", "4c", 0.1285, 0.423, 0.9793], ["O", "4c", 0.1301, 0.1409, 0.4787], ["O", "4c", 0.1305, 0.6427, 0.7814], ["O", "4c", 0.1395, 0.8818, 0.0202], ["O", "4c", 0.1409, 0.1842, 0.7626], ["O", "4c", 0.1417, 0.3798, 0.2587], ["O", "4c", 0.1432, 0.6863, 0.5239]], "relaxed_in": "r²SCAN", "starting_structure": "a guess, made by putting other elements into another crystal's structure, and relaxing or resizing it with learned potentials"}, "values": {"host_band_gap_eV": 5.59, "stable_charges": null, "transition_levels": [{"charges": "+1/0", "above_valence_band_eV": null, "below_conduction_band_eV": null}, {"charges": "0/-1", "above_valence_band_eV": null, "below_conduction_band_eV": null}]}, "ground_state": {"method": "r²SCAN", "program": "our DFT code", "energy_above_hull_meV_per_atom": 2, "magnetic_order": "none"}, "notes_on_the_results": {"notes": ["Charges from +1 to −1 were calculated, in a supercell of 80 atoms whose images lie 10.5 Å apart. There, at one mean-value k-point, away from Γ, VASP relaxed 13 defect structures with PBEsol, and then, with r²SCAN, the best at each charge that the defect held. A relaxation stops, often at its first step in the second functional, once it is predicted to gain under 4 meV more in the first or 8 meV in the second, and that gain is counted. One that runs out of steps may have up to 50 meV left. The size correction (after Kumagai and Oba) uses a static permittivity of 12.7 to 12.9 by axis. Of three sites it is on the one that is lowest at a charge of +1, by 0.02 and 0.06 eV in PBEsol. Its other charges were started only there, and on another site its levels may differ. Of the seven sites that Y has, only three were calculated.", "As the Fermi level rises through the gap, the defect's charge seems to go from +1 to 0, then −1. (+1/0) isn't settled: at a charge of 0, the study in r²SCAN, with self-interaction taken out, traps its electron, and the hybrid binds it less than that study does, and by under 0.6 eV if at all, on a structure from that study. Whatever that state's energy, the charges +1 and −1 cross 5.16 eV above the valence-band top and 0.43 eV below the conduction-band bottom, so the donor level is at least that deep. (0/−1) isn't settled: at a charge of 0, the study in r²SCAN, with self-interaction taken out, traps its electron, and the hybrid binds it less than that study does, and by under 0.6 eV if at all, on a structure from that study. The charge of −1 may not be stable at all, since the state at a charge of 0 may lie lower.", "Counting from the valence-band top, the study from r²SCAN's energies, in the same gap, has (+1/0) at 4.81 eV; (0/−1) unsettled at 5.48 eV. That study's energy at a charge of 0 isn't plain r²SCAN's, whose self-interaction tends to spread a carrier. The trapped electron's energy is taken from its orbital, as calculated in the same structure without that carrier. Not all of that study's levels are settled.", "At a charge of +1, it has 6 O at 2.10 to 2.20 Å, where Y had 6 O at 2.23 to 2.33 Å. At a charge of −1, it has 5 O at 2.10 to 2.32 Å, where Y had 6 O at 2.23 to 2.33 Å (of which 1 O is now 2.71 Å away), and lies 0.4 Å off the site.", "With self-interaction taken out, the study in r²SCAN traps an electron 0.78 eV from the conduction-band bottom, at a charge of 0. Methods can differ by half an eV or more on such a carrier, even on one structure.", "These further numbers aren't settled. A state at a charge of 0 isn't counted, since a carrier is bound less than in r²SCAN with its self-interaction taken out. If it is counted, then by HSE06's own states, at +1, 0 and −1, (+1/0) lies 0.47 eV below the conduction-band bottom, and (0/−1) lies 0.39 eV below the conduction-band bottom.", "HSE06 often makes so wide a gap too narrow, by a few tenths of an eV or, in the widest, by over 2 eV, so levels may lie further from one edge or both than is given, and one just inside the true gap may be missed."], "on_the_method": {"known_error": "Twenty donors' levels were 0.13 eV from measured ones on average, but the eight deeper than 0.1 eV were 0.3 off and the worst 1.2."}}, "run_times": {"this_property": ["Our DFT code, r²SCAN single point (40 atoms, 24 k-points): 16 s on 16 vCPUs (AMD EPYC).", "Our DFT code, HSE06 single point with band energies (40 atoms, 2×2×2 k-mesh, bands at 2 k-points): 5.1 min on 16 vCPUs (AMD EPYC).", "Our DFT code, r²SCAN single point with band energies (40 atoms, 32 k-points, bands at 4 k-points): 25 s on 16 vCPUs (AMD EPYC).", "Our DFT code, r²SCAN DFPT Γ-point phonons, permittivity and Born charges with their ground state (40 atoms, 24 k-points, further k-points of its own for the field's response): 5.0 min on 16 vCPUs (AMD EPYC).", "pydefect, finite-size charge corrections, 22 runs: 2 to 5 s each on 4 vCPUs, summing to 55 s.", "Its runs, timed or not, include those on the perfect crystal, and the semilocal search for the defect's structures."]}}